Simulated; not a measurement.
{"formula": "Fr2AmO4", "space_group": "I4/mmm", "property": "altermagnetism and spin splitting", "method": {"name": "r²SCAN", "program": "dft", "known_error": "Its classing of a given order agreed with a second analysis for all 137 antiferromagnets in our tests, so it is as sure as the calculated order and structure."}, "notes": ["These values belong to the calculated collinear order, which may well not be the real one, and another order would have others.", "In the calculated order, spins are opposed in half of the Am–Am pairs at 4.43 Å and in all at 6.26 Å. The real crystal's pattern can be another.", "The values leave out spin–orbit coupling.", "The remaining notes are on the crystal's structure and ground state.", "Rough estimates, from structures that learned potentials relaxed, put some other structures of this formula higher, and DFT didn't calculate them.", "Nearly all the compounds of Am and Fr from which the hull is built are copies of like elements' compounds, so a missing competing phase is likelier than usual.", "A partly filled 5f shell has several states in r²SCAN, and a calculation can end in one that is up to 0.1 eV per atom above the lowest, with another gap and another ranking of the magnetic orders. In our tests against measurement, r²SCAN bound trivalent americium too weakly, by about 0.8 eV for each Am atom, and tetravalent by 0.4. So it can make americium divalent where it really isn't.", "The moments on americium are the spins alone, without the orbital moment. In trivalent americium, the usual kind, the orbital moment cancels the spin, so americium may really have no moment.", "r²SCAN puts the filled 5f levels of americium too high and the empty ones too low, so the real gap may be much wider than r²SCAN's, as it was by 1.5 to 2 eV in our tests of three dioxides.", "r²SCAN can choose the wrong magnetic order, or give one to a crystal that really has none."], "caution": "The crystal's structure or ground state is in some doubt; see the notes after the results.", "values": {"is_altermagnet": false, "largest_spin_moment_within_a_sphere_μB": 2.89}, "structure": {"cell": {"a": 4.428, "c": 15.329}, "sites": [["Fr", "4e", 0, 0, 0.3496], ["Am", "2a", 0, 0, 0], ["O", "4c", 0, 0.5, 0], ["O", "4e", 0, 0, 0.1217]], "relaxed_in": "r²SCAN", "starting_structure": "a guess, made by putting other elements into another crystal's structure, with its cell estimated from like compounds, by learned potentials and a fit to DFT's volumes"}, "ground_state": {"method": "r²SCAN", "program": "dft", "energy_above_hull_meV_per_atom": 0, "magnetic_order": "antiferromagnetic", "kind_of_order_is_decided_in_this_method": false}, "notes_on_the_results": {"notes": ["It isn't an altermagnet, since a translation takes one spin's atoms to the other's, which makes the two spins' bands the same at every k-point. None of the orders that were searched is one.", "The remaining notes are on the crystal's structure and ground state.", "The magnetic order is undecided, since the states that were compared may fill their orbitals differently."]}}